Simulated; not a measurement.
{"formula": "CdSnSbAs", "space_group": "I2_12_12_1", "property": "Seebeck coefficient against doping and temperature", "of": {"carriers": "electrons"}, "method": {"name": "Boltzmann equation at a constant relaxation time, on HSE06's bands with spin–orbit coupling, as our own script fitted them to its levels and r²SCAN's", "program": "The DFT code and BoltzTraP2 26.3.1", "known_error": "In our tests on five undoped semimetals at 300 K, it had the wrong sign in two, and missed the measured coefficients by 8 to 79 μV/K, while it gave another, Fe₂VAl, a false gap of about 1 eV. In later tests with the DFT code on ScAs and WSi₂, whose bands overlap by over 1 eV, it had the right signs, and missed their small coefficients by up to 7 μV/K. In our tests on 16 doped crystals with gaps under 1 eV in r²SCAN, it missed 66 measured coefficients by 20 μV/K in the median, and nine in ten by under 70."}, "notes": ["BoltzTraP2 interpolated the bands from 218 k-points that symmetry leaves distinct, and misses further points near the edges by about 5 meV.", "The undoped values hang on the gap, and the coefficient above all on the assumption that electrons and holes have the same relaxation time.", "Each mass is that of one parabolic band with as many electrons and the same conductivity or Seebeck coefficient. Those are of the electrons alone, and count the undoped crystal's own among them.", "The values without an axis are for grains of all orientations side by side.", "While one sign of carrier conducts, the coefficient depends on how the relaxation time changes with energy, and not on its length. The second set of values has scattering in proportion to the density of states, which in doped crystals missed measurements by more, nearly always falling short, and sometimes had the wrong sign.", "Doping only moves the Fermi level in the static crystal's bands, which is crude at 10²¹ per cm³. Phonon drag and polarons are left out, and whether the crystal can be so doped or so heated isn't calculated."], "caution": "Some of these results are doubtful; see the notes after them.", "structure": {"cell": {"a": 6.282, "b": 6.355, "c": 12.459}, "sites": [["Cd", "4c", 0, 0.25, 0.1119], ["Sn", "4c", 0, 0.25, 0.619], ["Sb", "4a", 0.758, 0, 0.25], ["As", "4b", 0.25, 0.9909, 0]], "relaxed_in": "r²SCAN+rVV10", "starting_structure": "a calculated one from the Open Quantum Materials Database"}, "values": {"net_doping_per_cm3": [1e+18, 1e+19, 1e+20, 1e+21], "seebeck_coefficient_microvolt_per_K": {"300 K": [-76, -36, null, null], "600 K": [-80, -79, null, null], "900 K": [-73, -115, null, null]}, "seebeck_coefficient_with_scattering_by_density_of_states_microvolt_per_K": {"300 K": [-12, 3, null, null], "600 K": [-27, 6, null, null], "900 K": [-26, 0, null, null]}, "seebeck_coefficient_by_axis_microvolt_per_K": {"a": {"300 K": [-75, -36, null, null], "600 K": [-79, -78, null, null], "900 K": [-73, -114, null, null]}, "b": {"300 K": [-77, -37, null, null], "600 K": [-79, -82, null, null], "900 K": [-75, -122, null, null]}, "c": {"300 K": [-76, -36, null, null], "600 K": [-81, -77, null, null], "900 K": [-73, -109, null, null]}}, "conductivity_over_relaxation_time_1e18_per_ohm_m_s": {"300 K": [0.69, 3.3, null, null], "600 K": [1.1, 3.1, null, null], "900 K": [1.9, 3.1, null, null]}, "conductivity_over_relaxation_time_by_axis_1e18_per_ohm_m_s": {"a": {"300 K": [0.73, 3.3, null, null], "600 K": [1.1, 3.1, null, null], "900 K": [2.0, 3.1, null, null]}, "b": {"300 K": [0.61, 3.0, null, null], "600 K": [1.0, 2.9, null, null], "900 K": [1.8, 2.9, null, null]}, "c": {"300 K": [0.74, 3.5, null, null], "600 K": [1.2, 3.3, null, null], "900 K": [2.0, 3.2, null, null]}}, "undoped_seebeck_coefficient_microvolt_per_K": {"300 K": -71, "600 K": -63, "900 K": -63}, "undoped_seebeck_coefficient_with_scattering_by_density_of_states_microvolt_per_K": {"300 K": -48, "600 K": -35, "900 K": -30}, "undoped_seebeck_coefficient_by_axis_microvolt_per_K": {"a": {"300 K": -72, "600 K": -63, "900 K": -63}, "b": {"300 K": -68, "600 K": -61, "900 K": -63}, "c": {"300 K": -74, "600 K": -66, "900 K": -63}}, "undoped_conductivity_over_relaxation_time_1e18_per_ohm_m_s": {"300 K": 0.35, "600 K": 0.98, "900 K": 1.9}, "undoped_conductivity_over_relaxation_time_by_axis_1e18_per_ohm_m_s": {"a": {"300 K": 0.37, "600 K": 1.0, "900 K": 1.9}, "b": {"300 K": 0.31, "600 K": 0.89, "900 K": 1.7}, "c": {"300 K": 0.38, "600 K": 1.0, "900 K": 2.0}}, "undoped_carriers_of_each_sign_per_cm3": {"300 K": 3.9e+17, "600 K": 1.7e+18, "900 K": 4.6e+18}, "fermi_level_above_the_conduction_band_bottom_eV": {"300 K": [0.13, 0.34, null, null], "600 K": [0.15, 0.32, null, null], "900 K": [0.19, 0.29, null, null]}, "conductivity_mass_in_electron_masses": {"300 K": [0.043, 0.086, null, null], "600 K": [0.059, 0.092, null, null], "900 K": [0.085, 0.11, null, null]}, "seebeck_mass_in_electron_masses": {"300 K": [0.029, 0.056, null, null], "600 K": [0.039, 0.065, null, null], "900 K": [0.062, 0.084, null, null]}, "highest_power_factor_over_relaxation_time_1e10_W_per_m_K2_s": {"300 K": 0.93, "600 K": 5.0, "900 K": 12}, "doping_at_that_power_factor_per_cm3": {"300 K": 3e+19, "600 K": 4e+19, "900 K": 5e+19}, "seebeck_coefficient_at_that_power_factor_microvolt_per_K": {"300 K": -38, "600 K": -82, "900 K": -117}, "gap_of_these_bands_eV": 0.01}, "ground_state": {"method": "r²SCAN+rVV10", "program": "dft", "energy_above_hull_meV_per_atom": 21, "magnetic_order": "none"}, "notes_on_the_results": {"notes": ["The bands are r²SCAN's, corrected by a fit to HSE06's own levels at 60 k-points. Near the edges the fit misses a point that is left out of it by about 21 meV, on average.", "The bands have next to no gap or overlap, against next to no gap or overlap in r²SCAN with spin–orbit coupling. A narrow gap or an overlap can change much with the method, and these results with it. HSE06 was made self-consistent on a thin k-mesh, which can widen a narrow gap by about 0.05 eV.", "Within 0.3 eV of their bottom, the conduction bands have minima at Γ (one valley).", "If the real crystal has a gap, even HSE06 may leave it too narrow or closed, since the structure was relaxed without one, which can move the bonds that set it.", "The undoped crystal's own electrons and holes change the coefficient by 10 μV/K or more up to 10¹⁸ per cm³ at 600 K and up to 10¹⁹ at 900 K, and the second set's often at heavier doping and lower temperature too. Those values hang on the gap, and on giving electrons and holes the same relaxation time.", "A null Seebeck coefficient at one doping is where the Fermi level would lie over 0.5 eV beyond the gap, which wasn't calculated.", "The highest power factor is sought among the dopings of 10¹⁷ to 10²¹ per cm³ that give the coefficient the carriers' own sign, and leave the Fermi level within 0.5 eV of the gap. At 300, 600 and 900 K it is still rising at one of those limits. At 300 and 600 K its coefficient is under 100 μV/K in size, so the carriers' own conduction of heat would leave a poor thermoelectric.", "The remaining notes are on the crystal's structure and ground state.", "The ground state's bands, in r²SCAN+rVV10, touch or overlap only slightly, and that functional can close a real gap."]}, "run_times": {"this_property": ["r²SCAN single point, 2 runs (8 atoms): 10 s (36 k-points) and 27 s (360 k-points) on 4 vCPUs (AMD EPYC).", "r²SCAN single point with band energies, 2 runs (8 atoms, 200 k-points): 18 s (bands at 169 k-points) and 26 s (bands at 520 k-points) on 16 vCPUs (AMD EPYC).", "r²SCAN single point with band energies, 2 runs (8 atoms, 200 k-points): 17 s (bands at 10 k-points) and 18 s (bands at 14 k-points) on 4 vCPUs (AMD EPYC).", "r²SCAN+SOC single point with band energies, 6 runs (8 atoms, 200 k-points): from 21 s (bands at 9 k-points) to 55 s (bands at 118 k-points) on 16 vCPUs (AMD EPYC), summing to 3.6 min.", "Gaussian-process model of a hybrid's correction to the bands, 5 runs: 1 to 2 s each on 4 vCPUs (AMD EPYC), summing to 9 s.", "HSE06+SOC single point with band energies, 4 runs (8 atoms, 16 k-points, light settings): from 2.1 min (bands at 12 k-points) to 2.6 min (bands at 18 k-points) on 16 vCPUs (AMD EPYC), summing to 9.1 min.", "BoltzTraP2, band interpolation and Boltzmann transport (8 atoms, 8 bands, 218 irreducible k-points): 10 s on 4 vCPUs (AMD EPYC).", "BoltzTraP2, band interpolation and search for valleys (8 atoms, 8 bands, 218 irreducible k-points): 7 s on 4 vCPUs (AMD EPYC).", "Together these used 3.7 vCPU-hours."]}}